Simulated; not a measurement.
{"formula": "Sr3BiP", "space_group": "Pnma", "property": "effective masses", "method": {"name": "r²SCAN+rVV10 without spin–orbit coupling or phonons, as the bare bands' conductivity masses, averaged over each edge's carriers at 300 K", "program": "The DFT code and BoltzTraP2 26.3.1", "known_error": "Without spin–orbit coupling, masses in compounds of Tl, Pb, Bi, Po or At can be far off, and in our tests on two lead chalcogenides were about four times the measured ones or more."}, "notes": ["A carrier's mass is the harmonic mean over directions.", "The distance to the next band is the least at one k-point, among the states within 0.1 eV of the edge.", "Spin–orbit coupling on its heavy atoms can change the masses markedly.", "The remaining notes are on the crystal's structure and ground state.", "Without spin–orbit coupling, the gap in r²SCAN+rVV10 of a compound of Pb, Bi or Po can be far wider than the real one, as it is in PbTe and Bi₂Te₃.", "With spin–orbit coupling a gap in r²SCAN+rVV10 is usually too narrow, so it needn't be nearer the real one than the gap without."], "structure": {"cell": {"a": 8.311, "b": 11.267, "c": 7.872}, "sites": [["Sr", "4c", 0.043, 0.25, 0.1076], ["Sr", "8d", 0.1959, 0.0546, 0.6923], ["Bi", "4c", 0.4317, 0.25, 0.9802], ["P", "4a", 0, 0, 0]], "relaxed_in": "r²SCAN+rVV10", "starting_structure": "a guess, made by putting other elements into another crystal's structure, and relaxing or resizing it with learned potentials"}, "values": {"electron_mass_mₑ": 0.17, "electron_masses_by_direction_mₑ": {"along a": 0.14, "along c": 0.17, "along b": 0.19}, "electron_density_of_states_mass_mₑ": 0.16, "effective_density_of_conduction_states_at_300_K_per_cm3": 1.6e+18, "conduction_bottom_at": "Γ", "distance_to_the_next_conduction_band_eV": 0.44, "hole_mass_mₑ": 1.0, "hole_masses_by_direction_mₑ": {"along b": 0.62, "along a": 1.2, "along c": 2.0}, "hole_density_of_states_mass_mₑ": 1.1, "effective_density_of_valence_states_at_300_K_per_cm3": 2.7e+19, "valence_top_at": "Γ", "distance_to_the_next_valence_band_eV": 0.0}, "ground_state": {"method": "r²SCAN+rVV10", "program": "dft", "energy_above_hull_meV_per_atom": 0, "magnetic_order": "none"}, "run_times": {"this_property": ["r²SCAN+rVV10 single point with band energies, 6 runs (20 atoms, 18 k-points): from 14 s (bands at 20 k-points) to 68 s (bands at 320 k-points) on 16 vCPUs (AMD EPYC), summing to 4.2 min.", "BoltzTraP2, band interpolation and Boltzmann transport (20 atoms, 9 bands, 428 irreducible k-points): 7 s on 4 vCPUs (Intel Xeon).", "Together these used 68 vCPU-minutes."]}}